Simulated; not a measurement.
{"formula": "HfTiP", "space_group": "Pnma", "property": "relaxed structure and formation energy", "method": {"name": "r²SCAN", "program": "dft", "known_error": "On compounds other than oxides and halides in our tests, it missed measured formation enthalpies by 0.06 eV per atom and volumes by 1.6% on average. Its competing phases and elements may have used any of our builds. Put on one zero, their energies agreed within 0.13 meV per atom in nine of ten, but about one magnetic run in fifty ended in another state."}, "notes": ["A learned potential took the relaxation's first steps, and DFT finished it. No distortion of lower symmetry was looked for, except any that an order of spins or orbitals brings, so the crystal may be unstable against one.", "The values with spin–orbit coupling rest on a further run, with no atom moved and the spins started along c. All the others leave it out.", "The hull is built from a list of measured and predicted phases of these elements, in the same method. Most of those were relaxed by a learned potential and then loosely by DFT, which in a few left the potential's cell as it was.", "In our tests the cohesive energies of 22 transition metals missed by 0.4 eV per atom on average, and a compound carries its elements' errors in proportion.", "The states at the Fermi level are averaged over about 0.1 eV.", "The formation energy is relative to hcp Hf, ω-Ti (lower in r²SCAN than its usual form) and black P (measured enthalpies usually start from red P or else from white P, which lies higher).", "Our list of phases has no other structure of this formula, so none was compared."], "caution": "Some of these results are doubtful; see the notes after them.", "values": {"formation_energy_eV_per_atom": -1.214, "energy_above_hull_meV_per_atom": 0, "cohesive_energy_eV_per_atom": 6.02, "band_gap_eV": 0.0, "states_at_fermi_level_per_eV_per_atom": 0.72, "unenhanced_sommerfeld_coefficient_mJ_per_K2_per_mol_of_atoms": 1.71, "density_g_per_cm3": 8.87, "volume_Å3_per_atom": 16.06, "magnetic_order": "ferromagnetic", "kind_of_order_is_decided_in_this_method": false, "net_moment_μB_per_formula_unit": 0.2, "formation_energy_with_spin_orbit_eV_per_atom": -1.213, "band_gap_with_spin_orbit_eV": 0.0, "dimensions_of_bonding": 3, "is_polar": false, "nearest_neighbours_Å": {"Ti–P": 2.5, "Hf–P": 2.68}, "neighbours": {"Hf": "5 P (2 at 2.68, 2 at 2.72 and 1 at 2.92 Å), 6 Ti at 2.96 to 3.27 Å and 6 Hf (2 at 3.29, 2 at 3.54 and 2 at 3.61 Å)", "Ti": "4 P (2 at 2.50, 1 at 2.58 and 1 at 2.59 Å), 2 Ti at 2.70 Å and 6 Hf at 2.96 to 3.27 Å [TiP₄ tetrahedron, angles 90 to 121°]", "P": "4 Ti (2 at 2.50, 1 at 2.58 and 1 at 2.59 Å) and 5 Hf (2 at 2.68, 2 at 2.72 and 1 at 2.92 Å)"}, "lowest_mixture_of_other_formulas": [{"formula": "Hf2P", "space_group": "Pnnm", "share_of_atoms": 0.5, "formation_energy_eV_per_atom": -1.096, "structure_is_from": "the Materials Project"}, {"formula": "Ti2P", "space_group": "Pnma", "share_of_atoms": 0.5, "formation_energy_eV_per_atom": -1.165, "structure_is_from": "OQMD"}], "energy_above_that_mixture_meV_per_atom": -83}, "structure": {"cell": {"a": 6.705, "b": 3.54, "c": 8.123}, "sites": [["Hf", "4c", 0.0379, 0.25, 0.168], ["Ti", "4c", 0.1346, 0.25, 0.5589], ["P", "4c", 0.2605, 0.25, 0.8596]], "relaxed_in": "r²SCAN", "before_relaxation": {"source": "a calculated one from the Open Quantum Materials Database", "space_group": "Pnma", "cell": {"a": 6.709, "b": 3.546, "c": 8.126}, "sites": [["Hf", "4c", 0.0378, 0.25, 0.1686], ["Ti", "4c", 0.1346, 0.25, 0.559], ["P", "4c", 0.2608, 0.25, 0.8599]]}}, "notes_on_the_results": {"notes": ["Through its 5 P, Hf shares edges with 6 Hf and 6 Ti, and corners with 8 Hf (Hf–P–Hf 138 to 139°) and 8 Ti. Through its 4 P, Ti shares edges with 6 Hf and 2 Ti, and corners with 8 Hf and 8 Ti (Ti–P–Ti 90 to 135°).", "The relaxed crystal is itself among the listed phases, one from OQMD.", "The magnetic order is undecided, since the lowest states are too close to rank with confidence. DFT often gives a metal weak moments that the real one lacks, so this one's may not be real.", "Its states at the Fermi level have no value with spin–orbit coupling, since the ground state and the further runs with it and without it don't all have the same net moment, which may or may not be the coupling's doing."]}, "run_times": {"relaxation_and_ground_state": ["The learned potential PET-MAD, first guess at the structure, which DFT may not use (12 atoms): 10 s on 4 vCPUs (Intel Xeon).", "r²SCAN single point, 12 runs: from 13 s (12 atoms, 168 k-points, light settings) to 5.3 min (24 atoms, 96 k-points, spin-polarised, light settings) on 4 vCPUs, summing to 15 min.", "r²SCAN single point (12 atoms, 420 k-points, spin-polarised): 32 s on 16 vCPUs (AMD EPYC).", "r²SCAN relaxation (12 atoms, 192 k-points, spin-polarised, 7 steps): 41 s on 16 vCPUs (AMD EPYC).", "r²SCAN single point with band energies (12 atoms, 420 k-points, bands at 226 k-points, spin-polarised): 71 s on 4 vCPUs (Intel Xeon 6975P-C).", "r²SCAN single point with density of states, 2 runs (12 atoms, 108 k-points, 864-point k-mesh for the density of states, spin-polarised): 75 s to 2.3 min each on 4 vCPUs (Intel Xeon).", "r²SCAN+SOC single point with density of states (12 atoms, 108 k-points, 864-point k-mesh for the density of states): 4.1 min on 16 vCPUs (AMD EPYC).", "Together these used 2.7 vCPU-hours."]}}